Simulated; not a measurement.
{"formula": "Ba3Mg2Sn9", "space_group": "Immm", "property": "Mössbauer parameters", "of": {"nucleus": "119Sn"}, "method": {"name": "r²SCAN", "program": "dft", "known_error": "In our tests its isomer shifts missed 27 measured ones by 0.12 mm/s on average, and its splittings were typically a quarter off, and too large for tin(II)."}, "notes": ["The parameters are for atoms at rest. Velocities are for the γ ray of 23.87 keV. The splitting has the sign of eQVzz, for the excited level's tabulated quadrupole moment Q of −132 mb (Stone, IAEA, INDC(NDS)-0833, 2021). A site's number counts its element's sites in the structure's order.", "The isomer shift is against CaSnO₃ or SnO₂, from the density at the nucleus by a straight line that is fitted to the measured shifts of 27 sites. How well it ranks similar crystals hasn't been tested.", "Spin–orbit coupling is left out, which can move the gradients at and beside Sn. In our tests it moved some heavy elements' by next to nothing, and Bi's in Bi₂Se₃ by over half.", "Where the asymmetry is near 1, the signs and Vzz's axis say little.", "The remaining notes are on the crystal's structure and ground state.", "r²SCAN puts grey tin, the reference for Sn, about 0.1 eV per atom too far below white tin, the metal (against the real difference in Mehl et al., arXiv:2010.07168). So a metal's formation energy can be about 0.1 eV too high for each Sn atom, as our fit to measured intermetallics also finds, with a wide scatter. That changes its energy above the hull only where elemental Sn is a competing phase."], "caution": "The crystal's structure or ground state is in some doubt; see the notes after the results.", "structure": {"cell": {"a": 4.634, "b": 12.085, "c": 15.717}, "sites": [["Ba", "2a", 0, 0, 0], ["Ba", "4i", 0, 0, 0.2765], ["Mg", "4h", 0, 0.1588, 0.5], ["Sn", "2d", 0.5, 0, 0.5], ["Sn", "8l", 0, 0.3073, 0.1545], ["Sn", "8l", 0, 0.3389, 0.3659]], "relaxed_in": "r²SCAN", "starting_structure": "a calculated one from the Alexandria database"}, "values": {"sites": {"Sn1": {"isomer_shift_mm_per_s": 2.38, "quadrupole_splitting_mm_per_s": 2.2, "Vzz_1e21_V_per_m2": -25.2, "asymmetry": 0.58, "Vzz_axis": "along a"}, "Sn2": {"isomer_shift_mm_per_s": 2.45, "quadrupole_splitting_mm_per_s": -0.81, "Vzz_1e21_V_per_m2": 9.73, "asymmetry": 0.16, "Vzz_axis": "at 86° to its shortest bond (to Sn)"}, "Sn3": {"isomer_shift_mm_per_s": 2.34, "quadrupole_splitting_mm_per_s": 0.04, "Vzz_1e21_V_per_m2": -0.46, "asymmetry": 0.89, "Vzz_axis": "along a"}}, "mean_isomer_shift_mm_per_s": 2.39}, "ground_state": {"method": "r²SCAN", "program": "dft", "energy_above_hull_meV_per_atom": 103, "magnetic_order": "none"}, "notes_on_the_results": {"notes": ["At Sn3, a coarser mesh of k-points changes the quadrupole splitting by 0.01 mm/s.", "By Löwdin's projections, Sn1's valence shell holds 1.69 s and 3.25 p electrons, of which the p orbital along the axis of Vzz holds 1.41 electrons, and the two across it 0.92 each on average; Sn2's valence shell holds 1.51 s and 2.67 p electrons, of which the p orbital along the axis of Vzz holds 0.87 electrons, and the two across it 0.90 each on average; Sn3's valence shell holds 1.51 s and 2.83 p electrons, of which the p orbital along the axis of Vzz holds 0.89 electrons, and the two across it 0.97 each on average. These counts move charge from anions to cations, so they compare only between sites with like neighbours, and to about 0.03 electron. In our tests such counts followed large changes of a gradient, but not always those of about 10%. In a few test crystals an s electron was worth about +3.6 mm/s of shift, and a p electron −0.4.", "The remaining notes are on the crystal's structure and ground state.", "The crystal's relaxation moved far from the starting structure."]}, "run_times": {"this_property": ["r²SCAN single point with electric field gradients, 2 runs (14 atoms): 10 s (192 k-points) and 24 s (432 k-points) on 16 vCPUs.", "r²SCAN single point (14 atoms, 192 k-points): 22 s on 16 vCPUs (Intel Xeon).", "Together these used 15 vCPU-minutes."]}}